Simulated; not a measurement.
{"formula": "Li6CdI8", "space_group": "Fm-3m", "property": "spin–orbit splittings at the band edges", "method": {"name": "r²SCAN with spin–orbit coupling", "program": "dft", "known_error": "In our tests on 11 semiconductors with no atom heavier than tellurium, r²SCAN's split-off energies were typically 5% under the measured ones (in Carrier and Wei, arXiv:cond-mat/0403409), while its gaps are usually too narrow, and its spin splittings have had only one test against measurement (Sakano et al., arXiv:1205.3005)."}, "notes": ["The bands, and so the gap, were made self-consistent with spin–orbit coupling, with no atom moved.", "The crystal has an inversion, which with time reversal keeps every level twofold, so no band's spins are split.", "Coordinates of k are in the reciprocal axes of the conventional cell.", "The remaining notes are on the crystal's structure and ground state.", "The gap of a halide in r²SCAN+rVV10 is typically 25 to 35% too narrow, by our tests.", "With spin–orbit coupling a gap in r²SCAN+rVV10 is usually too narrow, so it needn't be nearer the real one than the gap without."], "structure": {"cell": {"a": 11.962}, "sites": [["Li", "24d", 0, 0.25, 0.25], ["Cd", "4a", 0, 0, 0], ["I", "8c", 0.25, 0.25, 0.25], ["I", "24e", 0.2497, 0, 0]], "relaxed_in": "r²SCAN+rVV10", "starting_structure": "a calculated one, made by putting other elements into a structure from the Materials Project or the Crystallography Open Database and relaxing it with the learned potential PET-OMat"}, "values": {"r²SCAN_gap_without_the_coupling_eV": 2.75, "r²SCAN_gap_with_the_coupling_eV": 2.49, "valence_top_at": "near k = (0.17, 0.17, 0.17)", "conduction_bottom_at": "Γ", "valence_spin_splitting_meV": 0, "valence_spin_splitting_coefficient_α_eV_Å": 0, "conduction_spin_splitting_meV": 0, "conduction_spin_splitting_coefficient_α_eV_Å": 0}, "ground_state": {"method": "r²SCAN+rVV10", "program": "dft", "energy_above_hull_meV_per_atom": 2, "magnetic_order": "none"}, "notes_on_the_results": {"notes": ["Without the coupling, neither edge is a threefold level that lies clear of the other bands, so no split-off energy is given."]}, "run_times": {"this_property": ["r²SCAN single point, 2 runs (15 atoms): 9 s (3×3×3 k-mesh) and 16 s (5×5×5 k-mesh) on 4 vCPUs (Intel Xeon).", "r²SCAN single point with band energies, 2 runs (15 atoms, 3×3×3 k-mesh): 19 s (bands at 22 k-points) and 23 s (bands at 9 k-points) on 4 vCPUs (Intel Xeon).", "r²SCAN+SOC single point with band energies (15 atoms, 3×3×3 k-mesh, with a search for the band edges over many further k-points): 16 s on 16 vCPUs (Intel Xeon).", "Together these used 8.7 vCPU-minutes."]}}